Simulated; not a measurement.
{"formula": "BaCuAsSe3", "space_group": "P2_1/m", "property": "orbital make-up of the electronic states", "method": {"name": "r²SCAN+rVV10, with Löwdin's projections of the states", "program": "our DFT code", "known_error": "In our tests on 61 crystals, our DFT code and VASP agreed within 0.05 eV on a centre and 1 point on a share nine times in ten, but another choice of orbitals often changes a share by 10 to 60% of itself, and typically moves a centre by 0.1 eV, or by 0.3 for an early metal's d and 0.7 for a metal's p."}, "notes": ["Our DFT code projects the states on free atoms' orbitals, made orthogonal by Löwdin's method, and our own script averages over energy, so counts and shares are approximate.", "A shell's centre is the mean energy of the middle 80% of its filled states, over all its element's atoms, and its marks are the means around their 10% and 90% points. Its count includes its share of the bonds, so a formally empty shell has one too.", "Energies are from the valence-band top, and states are counted down to −12 eV, or −17 for Ba 5p, As 4s, As 4p and Se 4p. A shell may have gaps between its marks, so its centre is a mean and needn't be a level. Weight in a distant band can pull a mark far out, and the centre too.", "The shares of the highest filled and the lowest empty state are means over any states that are degenerate with them. Those within 0.3 eV can differ, since a flatter band nearby can outweigh that state.", "The rest of the states lies in shells that aren't named, such as most elements' outer s, or in no orbital, as between the atoms. Most metals' empty p shells aren't projected on, so their neighbours' counts and shares take in part of that weight.", "The empty d shell of Ba is projected on for the shares, and not for the counts.", "The d shell of Ba is wide enough to take in part of the neighbours' states, so its weight in the filled states can be too high.", "These states are calculated without spin–orbit coupling, which would split Ba 5p and Se 4p.", "The remaining notes are on the crystal's structure and ground state.", "r²SCAN+rVV10 puts Cu's and Ag's filled d levels too high, so such a compound's gap is typically 0.6 to 1.1 eV too narrow, and can close."], "structure": {"cell": {"a": 8.471, "b": 4.046, "c": 9.064, "beta": 106.54}, "sites": [["Ba", "2e", 0.1981, 0.25, 0.2572], ["Cu", "2e", 0.0724, 0.25, 0.5842], ["As", "2e", 0.6681, 0.25, 0.1429], ["Se", "2e", 0.1211, 0.25, 0.8702], ["Se", "2e", 0.5424, 0.25, 0.8423], ["Se", "2e", 0.7723, 0.25, 0.4605]], "relaxed_in": "r²SCAN+rVV10", "starting_structure": "a calculated one from the Alexandria database"}, "values": {"filled_shells": {"Ba 5p": {"electrons_per_atom": 6.0, "centre_eV": -13.62, "lower_mark_eV": -14.5, "upper_mark_eV": -12.8}, "Cu 3d": {"electrons_per_atom": 9.8, "centre_eV": -2.11, "lower_mark_eV": -3.6, "upper_mark_eV": -0.9}, "As 4s": {"electrons_per_atom": 2.0, "centre_eV": -10.75, "lower_mark_eV": -15.0, "upper_mark_eV": -2.0}, "As 4p": {"electrons_per_atom": 2.6, "centre_eV": null, "lower_mark_eV": null, "upper_mark_eV": -3.1}, "Se 4p": {"electrons_per_atom": 4.8, "centre_eV": -3.28, "lower_mark_eV": -5.9, "upper_mark_eV": -1.1}}, "shares_within_0.3_eV_of_the_valence_band_top_percent": {"Se 4p": 49, "Cu 3d": 43, "Ba 5d": 5, "the rest": 2}, "shares_within_0.3_eV_of_the_conduction_band_bottom_percent": {"As 4p": 54, "Se 4p": 23, "Ba 5d": 4, "Cu 3d": 1, "the rest": 18}, "shares_of_the_highest_filled_state_percent": {"Se 4p": 53, "Cu 3d": 42, "Ba 5d": 5, "the rest": 1}, "shares_of_the_lowest_empty_state_percent": {"As 4p": 58, "Se 4p": 17, "Ba 5d": 2, "Cu 3d": 1, "the rest": 22}}, "ground_state": {"method": "r²SCAN+rVV10", "program": "our DFT code", "energy_above_hull_meV_per_atom": 99, "magnetic_order": "none"}, "notes_on_the_results": {"notes": ["Part of As 4p lies far down, among the s bands, which pull its lower mark down to −11.7 eV, and can pull its centre too, which comes out at −5.34 eV, so neither is given as a value.", "The highest energy at which Ba 5p holds most of the states is −13.38 eV, with no empty range between that and the next filled states."]}, "run_times": {"this_property": ["Our DFT code, r²SCAN+rVV10 single point with density of states, 2 runs (12 atoms, 112 k-points, 686-point k-mesh for the density of states): 41 to 44 s each on 16 vCPUs (AMD EPYC).", "Of these, the runs added for the analysis of the shells (methods run: r²SCAN+rVV10) used 11 vCPU-minutes.", "Of these, the runs added for the analysis of the band edges (methods run: r²SCAN+rVV10) used 12 vCPU-minutes.", "A calculation may also rest on runs that weren't added for it."]}}